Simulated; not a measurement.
{"formula": "Sr2Pd3PtAs4", "space_group": "P-4m2", "property": "plasma frequency and Fermi velocity", "method": {"name": "r²SCAN", "program": "The DFT code and BoltzTraP2 26.3.1", "known_error": "In our tests on 28 metals, its plasma frequencies missed the measured ones by 13% in the median and were mostly too high, most of all in the magnets Fe and FeSn, at 1.7 and 2.6 times the measured."}, "notes": ["BoltzTraP2 interpolated the bands from 660 irreducible k-points. The sums over the Fermi surface are at 300 K, without spin–orbit coupling. The plasma frequency is Drude's, unscreened. All electrons are taken to have one mean free path λ, which isn't calculated. Correlations that make electrons heavier are left out."], "values": {"plasma_frequency_eV": 4.1, "rms_fermi_velocity_1e5_m_per_s": 5.18, "resistivity_times_mean_free_path_1e-16_ohm_m2": 17.6, "lowest_plasma_frequency_eV": 1.77, "highest_plasma_frequency_eV": 4.86, "resistivity_times_mean_free_path_along_best_axis_1e-16_ohm_m2": 12.7, "resistivity_times_mean_free_path_along_worst_axis_1e-16_ohm_m2": 75.2}, "structure": {"cell": {"a": 4.479, "c": 9.974}, "sites": [["Sr", "2g", 0, 0.5, 0.252], ["Pd", "1a", 0, 0, 0], ["Pd", "2g", 0, 0.5, 0.6204], ["Pt", "1b", 0.5, 0.5, 0], ["As", "1c", 0.5, 0.5, 0.5], ["As", "1d", 0, 0, 0.5], ["As", "2g", 0, 0.5, 0.8725]], "relaxed_in": "r²SCAN", "starting_structure": "a calculated one from the Alexandria database"}, "ground_state": {"method": "r²SCAN", "program": "dft", "energy_above_hull_meV_per_atom": 60, "magnetic_order": "none"}, "notes_on_the_results": {"notes": ["The plasma frequency is 4.86 eV in the ab plane and 1.77 along c, with a root mean square of 4.10. On their own k-mesh, these sums have 0.48 states per eV and atom at the Fermi level.", "The resistivity times λ is 12.7 × 10⁻¹⁶ Ω m² in the ab plane and 75.2 along c, with a harmonic mean of 17.6."]}, "run_times": {"this_property": ["r²SCAN single point with band energies (10 atoms, 216 k-points, bands at 50 k-points): 30 s on 4 vCPUs (AMD EPYC).", "r²SCAN single point with band energies, 6 runs (10 atoms, 216 k-points): from 12 s (bands at 115 k-points) to 37 s (bands at 320 k-points) on 16 vCPUs (AMD EPYC), summing to 2.8 min.", "BoltzTraP2, band interpolation and Boltzmann transport, 4 runs (10 atoms, 5 bands): from 5 s (50 irreducible k-points) to 6 s (660 irreducible k-points) on 4 vCPUs (Intel Xeon), summing to 21 s.", "Together these used 48 vCPU-minutes."]}}